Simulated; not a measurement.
{"formula": "Zr6As2N", "space_group": "C2/m", "property": "electric field gradients and quadrupole couplings", "method": {"name": "r²SCAN", "program": "dft", "known_error": "In our tests on 74 crystals, 83 quadrupole couplings of various elements lay typically 10% from the measured ones, and within 25% four times in five, though small ones can be far off."}, "notes": ["The gradients are for atoms at rest. Vzz is the tensor's principal value of largest size. A coupling is the size of eQVzz/h, for the isotope's tabulated quadrupole moment Q (Stone, IAEA, INDC(NDS)-0833, 2021). A site's number counts its element's sites in the structure's order."], "caution": "Some of these results are doubtful; see the notes after them.", "structure": {"cell": {"a": 10.933, "b": 3.552, "c": 8.629, "beta": 91.12}, "sites": [["Zr", "4i", 0.0571, 0, 0.7512], ["Zr", "4i", 0.3619, 0, 0.5514], ["Zr", "4i", 0.3683, 0, 0.9555], ["As", "4i", 0.2451, 0, 0.2502], ["N", "2a", 0, 0, 0]], "relaxed_in": "r²SCAN", "starting_structure": "a calculated one from the Alexandria database"}, "values": {"sites": {"Zr1": {"Vzz_1e21_V_per_m2": 11.1, "asymmetry": 0.18, "isotope": "91Zr", "quadrupole_coupling_size_MHz": 47.3, "highest_NQR_line_MHz": 14.1}, "Zr2": {"Vzz_1e21_V_per_m2": -0.92, "asymmetry": 0.43, "isotope": "91Zr", "quadrupole_coupling_size_MHz": 3.9, "highest_NQR_line_MHz": 1.13}, "Zr3": {"Vzz_1e21_V_per_m2": 3.25, "asymmetry": 0.27, "isotope": "91Zr", "quadrupole_coupling_size_MHz": 13.8, "highest_NQR_line_MHz": 4.09}, "As": {"Vzz_1e21_V_per_m2": 5.28, "asymmetry": 0.8, "Vzz_axis": "at 56° to its shortest bond (to Zr)", "isotope": "75As", "quadrupole_coupling_size_MHz": 39.7, "highest_NQR_line_MHz": 21.9}, "N": {"Vzz_1e21_V_per_m2": 1.23, "asymmetry": 0.69, "isotope": "14N", "quadrupole_coupling_size_MHz": 0.61, "highest_NQR_line_MHz": 0.563}}}, "ground_state": {"method": "r²SCAN", "program": "dft", "energy_above_hull_meV_per_atom": 26, "magnetic_order": "none"}, "notes_on_the_results": {"notes": ["By Löwdin's projections, As's p orbital along the axis of Vzz holds 1.26 electrons, and the two across it 1.29 each on average. These counts move charge from anions to cations, so they compare only between sites with like neighbours, and to about 0.03 electron. In our tests an imbalance of under 0.2 electron followed the gradient poorly.", "At Zr1, Zr2, Zr3 and N, a coarser mesh of k-points may change the gradient by up to a quarter, or by 0.04 × 10²¹ V/m² where it is small.", "Where the asymmetry is near 1, Vzz's sign and axis say little."]}, "run_times": {"this_property": ["r²SCAN single point with electric field gradients, 2 runs (9 atoms): 12 s (1,080 k-points) and 30 s (2,430 k-points) on 16 vCPUs (AMD EPYC).", "r²SCAN single point (9 atoms, 576 k-points): 14 s on 16 vCPUs (AMD EPYC).", "Together these used 15 vCPU-minutes."]}}